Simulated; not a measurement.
{"formula": "Mn2C", "space_group": "Pbcn", "property": "magnetocrystalline anisotropy and orbital moments", "method": {"name": "r²SCAN with spin–orbit coupling, in the projected form, by second variation, summed by tetrahedra, without the spins' canting", "program": "dft", "known_error": "On 20 ferromagnetic metals in our tests, given their measured structures and orders, it had the measured easy direction for 16 and the anisotropy constant within a factor of two for 10, but another order can reverse its sign. r²SCAN has no unique form for spins that can tilt. On 60 random magnets with small cells, in the DFT code but with smearing, older PAW data and coarser k-meshes, the spin–orbit part in its multicollinear form, which we trust less, differed from the projected form's by a median of 21%, and had the other sign for 6."}, "notes": ["The anisotropy field is 2K/M, the magnetic hardness is √(K/μ₀M²), and the bound on the energy product is for a coercivity as large as that field.", "The anisotropy is for 0 K, and includes the dipolar energy. We haven't tested the orbital moments against measurements.", "The remaining notes are on the crystal's structure and ground state.", "r²SCAN can give a metal moments that are too large, or that the real one lacks, and can choose the wrong order."], "caution": "The crystal's structure or ground state is in some doubt; see the notes after the results.", "values": {"anisotropy_constant_MJ_per_m3": 0.25, "anisotropy_energy_meV_per_magnetic_atom": 0.024, "easy_axis": "a", "hard_axis": "c", "direction_is_clear_of_the_k_point_error": true, "anisotropy_field_T": 0.31, "magnetic_hardness_parameter": 0.28, "bound_on_the_energy_product_kJ_per_m3": 417, "spin_magnetisation_T": 1.98, "orbital_moments_μB": {"spins along a": {"Mn": 0.012}, "spins along b": {"Mn": 0.012}}}, "structure": {"cell": {"a": 4.498, "b": 5.619, "c": 4.98}, "sites": [["Mn", "8d", 0.2608, 0.121, 0.0841], ["C", "4c", 0, 0.3633, 0.25]], "relaxed_in": "r²SCAN", "starting_structure": "a calculated one from the Open Quantum Materials Database"}, "ground_state": {"method": "r²SCAN", "program": "dft", "energy_above_hull_meV_per_atom": 25, "magnetic_order": "ferromagnetic"}, "notes_on_the_results": {"notes": ["Spin–orbit coupling is added to the collinear state by second variation. In r²SCAN the spin moments within atomic spheres are Mn 2.57, C −0.27 μB.", "The easiest direction is a. Spins along b cost 0.0243 meV per magnetic atom more, and along c, the hardest, 0.0880. The barrier between the first two is K = 0.248 MJ/m³, to within about 0.011 from the k-points and how they are summed.", "In meV per magnetic atom, the energy along b less that along a is made of +0.0235 from spin–orbit coupling in second variation with smearing, −0.0022 from removing the smearing and +0.0030 from the dipolar fields between the atoms (without a sample's shape). Half the change in each element's spin–orbit energy is Mn +0.0250, C +0.0001. That splits what two elements cause together equally between them, and would add up to the first part if second order were exact.", "Orbital moments are means over a site's atoms, projected on orthogonalised (Löwdin) atomic orbitals, in second variation, and positive where parallel to the atom's spin.", "The dipolar part is summed over the spin density of the run without spin–orbit coupling. It leaves out each atom's field on itself, taking an atom to be all the points that lie nearest to it. With touching spheres as the atoms, it would be +0.0021 meV per magnetic atom, in place of +0.0030.", "In its projected form, r²SCAN sees the spin density only along the direction that is being tested, so a tilt of the spins away from that direction has no exchange field. Symmetry lets the spins cant when they lie along some of these directions. The projected form leaves out the energy of that canting, which can exceed the whole anisotropy, and reverse its sign.", "The finest k-mesh has 3,600 points. The directions' energies are summed on it by tetrahedra, which have no smearing but converge more slowly with the k-mesh. The density, the spin and orbital moments and the elements' shares have a Gaussian smearing of 0.1 eV. The PAW data and the cutoff, of 528 eV, are the defaults of the DFT code.", "The remaining notes are on the crystal's structure and ground state.", "The crystal lies 25 meV per atom above another structure of this formula, one built by analogy with a form of Fe₂C, in space group Pnnm."]}, "run_times": {"this_property": ["r²SCAN single point (12 atoms, 450 k-points, spin-polarised): 20 s on 4 vCPUs (Intel Xeon).", "NumPy and SciPy, dipolar sum over the spin density: 3 s on 4 vCPUs (Intel Xeon).", "r²SCAN single point with force-theorem magnetic anisotropy, continued from the converged state (12 atoms, 450 k-points, 3,600-point k-mesh for the non-self-consistent bands, spin-polarised): 4.7 min on 4 vCPUs (Intel Xeon).", "Together these used 20 vCPU-minutes."]}}